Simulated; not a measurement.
{"formula": "CoPd6Cu", "space_group": "Fm-3m", "property": "magnetic ground state among collinear orders", "method": {"name": "r²SCAN", "program": "dft", "known_error": "On metals of V to Ni other than oxides and halides in our tests, it told rightly whether a magnet has a net moment or is an antiferromagnet in 82 of 96, made strong magnets' net moments 14% too large on average, and gave moments to 13 of 22 that have no magnetic order. Its competing phases and elements may have used any of our builds. Put on one zero, their energies agreed within 0.13 meV per atom in nine of ten, but about one magnetic run in fifty ended in another state."}, "notes": ["The moments are spins alone, and a site's is that within a sphere whose radius is about 0.4 of its atom's shortest bond.", "Moments that are too large can reverse the polarisation's sign, as they do in iron.", "r²SCAN puts the magnetic metals Cr, Fe and Co too low in energy beside many of their compounds, so one that has been made can seem unstable, most of all where that element is among its competing phases.", "In our tests r²SCAN made most magnetic metals' net moments too large, a few by over half. A weak moment can be several times too large, and even a large one may not be real."], "caution": "Some of these results are doubtful; see the notes after them.", "values": {"magnetic_order": "ferromagnetic", "kind_of_order_is_decided_in_this_method": true, "net_moment_μB_per_formula_unit": 3.9, "magnetisation_T": 0.4, "site_moments_μB": {"Co": 2.29, "Pd": 0.3}, "spin_polarisation_at_fermi_level_percent": -51, "list_of_orders": [{"order": "parallel spins", "energy_meV_per_magnetic_atom": 0}, {"order": "spins opposed in 1/4 of the Co–Co pairs at 5.44 Å", "energy_meV_per_magnetic_atom": 45}, {"order": "spins opposed in half of the Co–Co pairs at 5.44 Å", "energy_meV_per_magnetic_atom": 144}, {"order": "spins opposed in 2/3 of the Co–Co pairs at 5.44 Å", "energy_meV_per_magnetic_atom": 172}]}, "structure": {"cell": {"a": 7.688}, "sites": [["Co", "4a", 0, 0, 0], ["Pd", "24d", 0, 0.25, 0.25], ["Cu", "4b", 0.5, 0.5, 0.5]], "relaxed_in": "r²SCAN", "starting_structure": "a calculated one, made by putting other elements into a structure from the Materials Project or the Crystallography Open Database and relaxing it with the learned potential PET-OMat"}, "ground_state": {"method": "r²SCAN", "program": "dft", "energy_above_hull_meV_per_atom": 30}, "notes_on_the_results": {"notes": ["By their coarse meshes of k-points, the list's energies can be several meV off.", "The polarisation is averaged over about 0.1 eV, and is negative since it favours the minority spin.", "This is the lowest state found from five collinear starts. The list's distances and energies, per Co, are from rougher runs with fewer k-points, on the structure relaxed from parallel spins. With the two compared states relaxed and with the full k-points, the best other state of short period (spins opposed in half of the pairs at 5.44 Å) lies 29 meV per Co higher. An order that turns over less often, as with two layers up and two down, or unevenly, as with one spin in four, lies closer to parallel spins, at +28 meV per Co with the full k-points, but isn't counted as the best other state. The list leaves out the state without moments, which lies at +1195."]}}